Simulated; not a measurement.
{"formula": "BaRuO3", "space_group": "R-3m", "property": "a calculation that gave no result", "of": "the optical frequencies, with the atoms that move in each", "method": {"name": "lattice dynamics at Γ, starting from the crystal as relaxed in rVV10", "program": "VASP 6.6.1", "in_general": "The harmonic frequencies at the zone centre of the primitive cell are calculated in the ground state's own method and magnetic order, for a metal or an insulator. They leave out the longitudinal shift, anharmonicity and the rest of the zone, so they can't show that a crystal is stable. Against 15 or more crystals' measurements, r²SCAN's and HSE06's highest frequency was typically 2 or 3% off, more if soft. Our DFT code gives the force constants, or VASP the forces on displaced atoms, from which our own scripts take them. The scripts impose the crystal's symmetry and the acoustic sum rule, and find the modes."}, "notes": ["Its times may leave out other runs that it had begun."], "structure": {"cell": {"a": 5.798, "c": 21.96}, "sites": [["Ba", "3a", 0, 0, 0], ["Ba", "6c", 0, 0, 0.2182], ["Ru", "3b", 0, 0, 0.5], ["Ru", "6c", 0, 0, 0.3831], ["O", "9e", 0.5, 0, 0], ["O", "18h", 0.1571, 0.8429, 0.5591]], "relaxed_in": "rVV10", "starting_structure": "a calculated one from the Materials Project"}, "notes_on_the_results": {"notes": ["VASP's forces in the displaced cells contradict one another, since two force constants that have to be equal differ by 4 eV/Å²."]}, "run_times": {"this_calculation": ["VASP, rVV10 forces in one displaced cell for Γ phonons, 24 runs (15 atoms, 500 k-points, spin-polarised): 15 to 86 min each on 16 vCPUs, summing to 15 h."]}}